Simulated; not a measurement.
{"compound": "Ti(C10H21N3)(C5H5)2", "formula": "C20H31N3Ti", "g_per_mol": 361.4, "ligands_with_charges_guessed_from_their_bond_lengths": {"C10H21N3": "CC(C)N=C([N-]C(C)C)[N-]C(C)C, bound by 2 N", "C5H5": "c1cc[cH-]c1, bound by 5 C"}, "crystal": "The start is a measured structure (at 120 K, Yamile A. Wasslen et al., 2010, doi:10.1021/ic902411h; COD 4314923). As it's used here, it's in P2_1/c and is made of molecules, with 4 C20H31N3Ti in a primitive cell.", "method": "Plane-wave PAW DFT in VASP 6.6.1, at 520 eV, without spin–orbit coupling. rev-vdW-DF2 relaxed the crystal, with its cell and in its starting symmetry unless a mode at Γ proved clearly unstable, and the free molecule. r²SCAN-D4, r²SCAN+rVV10 and, in all but the dearest crystals, PBE0-D4 are single points on those structures. The compound is taken to stay this crystal and to evaporate whole: melting, other crystal forms, the loss of a ligand and decomposition weren't calculated, so a value doesn't show that it can be sublimed. Each molecule is in a cube that keeps it over 9 Å from its images, with a dipole correction. The crystal's k-mesh is 2×1×1 for its energies, in a primitive cell of 8.4×14.6×16.6 Å, and repeats over at least 10.5 Å for its relaxation. PBE0's exact exchange is cut off at 7 Å in both phases. No larger or smaller molecule was tried in the vapour. Its vibrations weren't calculated, so it has no vapour pressure, and the crystal's stability is untested.", "known_errors": ["In a check against measurements, rev-vdW-DF2 met our marks for enthalpies and temperatures, but missed our mark for changes between like compounds. They're mostly halides, carbonyls, cyclopentadienyls and β-diketonates, with no amide or alkoxide. Some vibrations, single points and gases' shapes were redone after its first scores.", "On 69 measured crystals the enthalpy's mean error was 13% in rev-vdW-DF2, 13% in r²SCAN-D4, 19% in r²SCAN+rVV10 and 11% in PBE0-D4, with biases of +8%, +3%, +17% and +3%. Part of that is the measurements', as two of one compound differ by 13% on average, in the 39 that have several. In rev-vdW-DF2 the change between 92 like pairs was off by 14 kJ/mol (81% of its mean size), with the right sign in 40 of the 53 changes of 10 kJ/mol or more.", "On 29, the kelvins at which a measured pressure is reached were off by 8%, 12%, 8% and 12%, in that order of methods, and the pressures by a mean 1.0, 1.6, 1.0 and 1.7 powers of ten. For the 16 metal-organics, hypothetical packings included, log10 of the calculated pressure over the measured one averaged +1.2, +1.9, +0.1 and +2.4, and 9 M(acac)3's entropies of sublimation were 12 to 20% too high, which r²SCAN+rVV10's high enthalpies offset.", "Hypothetical packings were off by 24% in 25 enthalpies and 15% in 6 temperatures, in rev-vdW-DF2. The worst temperature, ZrBr4's, was off by -44%.", "A second DFT program, our DFT code, repeated 44 early crystals' static energies on the same structures. It differed by a mean 1.5% in r²SCAN+rVV10, but was always lower in rev-vdW-DF2: by 4 to 7% for compounds with carbon, and by up to 18% for halides.", "In small crystals, 680 eV (six tested) or finer grids (five) moved the static energies by 0.6% at most. Another 3 Å on the least vacuum and the mesh's least repeat (eleven) moved them by up to 0.3%, or 2% in SbI3. A larger cell for the vibrations moved six crystals' entropies by up to 1.6%, and their lowest optical modes by up to 7%, but in 39 whose first cell had forces of over 0.04 eV/Å it moved the entropy by up to 6%, and in 17 of those a low mode by 10 to 58%. ", "For a random 30 early molecules of over 35 atoms, a longer search of the gas's shapes, from another seed, gained at most 0.6 kJ/mol (0.3% of the static energy). "], "spin": {"net_unpaired_electrons": "0", "about": "The lowest that was found in r²SCAN, for the molecule in its starting shape. It's held in both phases, with the crystal's molecules parallel.", "others_in_kJ_per_mol_above_it": {"2": 1}}, "sublimation": [{"change": "Ti(C10H21N3)(C5H5)2, crystal → Ti(C10H21N3)(C5H5)2, gas", "static_energy_kJ_per_mol": {"rev-vdW-DF2": 128.5, "r²SCAN-D4": 110.4, "r²SCAN+rVV10": 131.3, "PBE0-D4": 105.2, "range": "26.1 kJ/mol, 22% of their mean size"}, "enthalpy_at_298_K_kJ_per_mol_guessed_as_2RT_less": {"rev-vdW-DF2": 123.6, "r²SCAN-D4": 105.4, "r²SCAN+rVV10": 126.4, "PBE0-D4": 100.2, "range": "26.2 kJ/mol, 23% of their mean size"}}], "parts_of_the_first_static_energy_kJ_per_mol": {"parting_the_rigid_molecules_in_rev-vdW-DF2": 131.5, "their_relaxing_in_the_gas_in_rev-vdW-DF2": -3.0, "the_D4_term_of_r²SCAN-D4": 76.1, "the_D4_term_of_PBE0-D4": 118.2}, "in_rev-vdW-DF2": {"mean_bonds_Å": {"measured": {"Ti–N": 2.15, "Ti–C": 2.415}, "relaxed_crystal": {"Ti–N": 1.984, "Ti–C": 2.444}, "gas": {"Ti–N": 1.973, "Ti–C": 2.45}}, "crystal": {"density_g_per_cm3": 1.252, "short_contacts_between_molecules_Å": {"H···H": 2.12, "C···H": 2.7, "C···C": 3.5}, "space_group": "P2_1/c", "hall_symbol": "-P 2ybc", "cell_Å_and_degrees": [14.566, 8.448, 17.891, 90.0, 119.446, 90.0], "fractional_sites": "Ti 0.7898 0.5585 0.7440; N 0.7124 0.5220 0.9159; N 0.8109 0.6277 0.8564; N 0.6865 0.4554 0.7717; C 0.7130 0.2419 0.9504; C 0.6308 0.4478 0.0003; C 0.8178 0.8731 0.9332; C 0.9839 0.7524 0.9468; C 0.5719 0.2786 0.6534; C 0.4938 0.4783 0.7110; C 0.6514 0.3983 0.9277; C 0.8739 0.7191 0.9339; C 0.5876 0.3686 0.7329; C 0.7307 0.5295 0.8515; C 0.6407 0.6875 0.6237; C 0.7178 0.6597 0.5985; C 0.6823 0.7983 0.6919; C 0.8070 0.7546 0.6510; C 0.7855 0.8388 0.7091; C 0.9030 0.4347 0.6921; C 0.9665 0.4887 0.7776; C 0.8351 0.3148 0.6921; C 0.9409 0.3954 0.8315; C 0.8602 0.2888 0.7788; H 0.7260 0.2011 0.8979; H 0.6710 0.1474 0.9642; H 0.7909 0.2595 0.0077; H 0.7061 0.4683 0.0596; H 0.5854 0.3563 0.0121; H 0.5859 0.5590 0.9849; H 0.7397 0.8455 0.9254; H 0.8077 0.9513 0.8802; H 0.8637 0.9385 0.9939; H 0.0299 0.6432 0.9566; H 0.0286 0.8280 0.0037; H 0.9793 0.8148 0.8908; H 0.6321 0.1862 0.6697; H 0.5754 0.3592 0.6063; H 0.4939 0.2209 0.6220; H 0.4203 0.4092 0.6858; H 0.5056 0.5444 0.7681; H 0.4838 0.5650 0.6616; H 0.5731 0.3779 0.8702; H 0.8802 0.6473 0.9880; H 0.5900 0.2786 0.7787; H 0.5631 0.6332 0.5955; H 0.7095 0.5809 0.5474; H 0.6441 0.8384 0.7276; H 0.8796 0.7617 0.6479; H 0.8397 0.9189 0.7590; H 0.9028 0.4824 0.6356; H 0.0250 0.5831 0.7984; H 0.7746 0.2534 0.6360; H 0.9752 0.4071 0.9005; H 0.8206 0.2066 0.8005"}, "gas": {"Ti(C10H21N3)(C5H5)2": {"search": "The learned potential OrbMol-v2 relaxed 32 shaken starts, with any groups turned, and no other isomer tried. DFT relaxed the shape that it has in the crystal's start, and the potential's lowest. They ended within 0.3 kJ/mol. One ring was then turned halfway to its next atom and it was relaxed again, which gained under 0.3 kJ/mol, if anything.", "ligand_atoms_at_bonding_distance": "Ti has 10 C and 2 N", "dipole_D": 3.34, "structure_Å": "Ti 0.758 0.674 0.444; N -1.552 -1.974 -0.866; N 0.095 -1.161 0.579; N -0.761 0.380 -0.808; C -1.497 -2.046 -3.317; C -3.292 -3.211 -1.987; C -0.858 -2.794 2.157; C 1.640 -2.619 1.819; C -1.174 2.411 -2.119; C -3.067 1.280 -0.870; C -2.377 -1.985 -2.059; C 0.268 -2.484 1.160; C -1.742 1.079 -1.622; C -0.843 -0.969 -0.444; C -0.552 2.467 1.500; C 0.811 2.750 1.757; C -0.890 1.262 2.166; C 1.322 1.709 2.579; C 0.267 0.797 2.834; C 2.481 -0.406 -0.863; C 1.953 0.622 -1.672; C 3.141 0.204 0.245; C 2.282 1.872 -1.073; C 3.045 1.607 0.088; H -0.830 -1.172 -3.379; H -2.110 -2.084 -4.233; H -0.865 -2.948 -3.279; H -2.685 -4.127 -1.915; H -3.936 -3.280 -2.879; H -3.933 -3.159 -1.094; H -1.832 -2.687 1.660; H -0.818 -2.111 3.021; H -0.767 -3.826 2.532; H 2.456 -2.525 1.088; H 1.731 -3.605 2.300; H 1.786 -1.851 2.597; H -0.296 2.254 -2.762; H -0.872 3.057 -1.280; H -1.933 2.950 -2.706; H -3.839 1.680 -1.548; H -3.428 0.325 -0.460; H -2.947 1.987 -0.035; H -3.039 -1.098 -2.139; H 0.187 -3.219 0.335; H -1.957 0.479 -2.524; H -1.224 3.071 0.896; H 1.366 3.605 1.381; H -1.845 0.744 2.110; H 2.341 1.625 2.951; H 0.341 -0.120 3.411; H 2.370 -1.472 -1.040; H 1.366 0.477 -2.574; H 3.640 -0.316 1.060; H 2.003 2.855 -1.448; H 3.447 2.352 0.770"}}}, "doubts": ["Some of these results are doubtful; see the notes after them."], "notes_on_the_results": {"doubts": ["In the relaxed crystal Ti–N is over 4% from the measured length, so the spin, the functional or the measured structure may be wrong."]}, "run_times": ["r²SCAN single point on a molecule, to choose its spin, in VASP, 2 runs (55 atoms): 137 to 247 s each on 16 vCPUs (AMD EPYC, Intel Xeon).", "rev-vdW-DF2 relaxation of a crystal and its cell in VASP (220 atoms): 4,025 s on 32 vCPUs (AMD EPYC).", "single points on a crystal, up to r²SCAN+rVV10, in VASP (220 atoms): 1,063 s on 32 vCPUs (AMD EPYC).", "single points on a crystal, up to PBE0, in VASP (220 atoms): 2,203 s on 32 vCPUs (AMD EPYC).", "rev-vdW-DF2 single point on a molecule in its crystal's shape, in VASP (55 atoms): 207 s on 16 vCPUs (AMD EPYC).", "a search of a molecule's shapes, with the learned potential OrbMol-v2 (55 atoms): 465 s on 8 vCPUs (AMD EPYC).", "rev-vdW-DF2 relaxation of a molecule in VASP, 3 runs (55 atoms): 1,119 to 3,888 s each on 16 vCPUs (AMD EPYC, Intel Xeon).", "single points on a molecule, up to r²SCAN+rVV10, in VASP (55 atoms): 499 s on 16 vCPUs (AMD EPYC).", "single points on a molecule, up to PBE0, in VASP (55 atoms): 405 s on 16 vCPUs (AMD EPYC)."]}